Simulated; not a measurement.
{"formula": "Sr2CoGe2O7", "space_group": "P-42_1m", "property": "altermagnetism and spin splitting", "method": {"name": "r²SCAN+U (U = 2.3 eV on Co)", "program": "dft", "known_error": "Its classing of a given order agreed with a second analysis for all 137 antiferromagnets in our tests, and r²SCAN overstated the largest splitting by 40% in the one metal that we set against photoemission (Yang et al., arXiv:2405.12575)."}, "notes": ["The splittings leave out spin–orbit coupling, and are between each band and the same band of the other spin at its k-point. Bands are paired in order of energy, which understates a splitting where they cross.", "A mean splitting is over a k-mesh with points where symmetry allows no splitting, which in our tests made it typically 5% too low, and can hide most of a small one.", "The search can miss an order that alternates from cell to cell, which would be no altermagnet. In our tests on 166 altermagnets that such a search had put below all other sorts of order, a missed one cut that lead by over 25% in a quarter of them, and lay below the altermagnet in two.", "The remaining notes are on the crystal's structure and ground state.", "In our tests on oxides, the gap in r²SCAN with a U missed measured ones by 0.5 eV on average, and was about as often too wide as too narrow.", "r²SCAN+U can choose the wrong magnetic order, or give one to a crystal that really has none."], "caution": "The crystal's structure or ground state is in some doubt; see the notes after the results.", "values": {"is_altermagnet": true, "largest_spin_moment_within_a_sphere_μB": 2.5, "wave_type": "g", "mean_splitting_in_the_top_1_eV_of_filled_states_eV": 0.0, "mean_splitting_in_the_bottom_1_eV_of_empty_states_eV": 0.001, "largest_splitting_in_those_filled_states_eV": 0.002, "is_clearly_below_other_sorts_of_order": false, "best_other_order_less_best_altermagnet_meV_per_magnetic_atom": 0.0}, "measured": ["Measured: ordered moment 2.81 μB (for Co, 2.5 K, neutron powder diffraction)."], "structure": {"cell": {"a": 8.182, "c": 5.328}, "sites": [["Sr", "4e", 0.1653, 0.6653, 0.4933], ["Co", "2a", 0, 0, 0], ["Ge", "4e", 0.3574, 0.8574, 0.0496], ["O", "2c", 0, 0.5, 0.8179], ["O", "4e", 0.3615, 0.8615, 0.7264], ["O", "8f", 0.0815, 0.1798, 0.7909]], "relaxed_in": "r²SCAN+U (U = 2.3 eV on Co)", "starting_structure": "a measured one from the Crystallography Open Database"}, "ground_state": {"method": "r²SCAN+U", "program": "dft", "energy_above_hull_meV_per_atom": 0, "magnetic_order": "antiferromagnetic"}, "notes_on_the_results": {"notes": ["In the calculated order, spins are parallel out to 5.33 Å, and opposed in all of the Co–Co pairs at 5.79 Å and in all at 7.87 Å. The real crystal's pattern can be another.", "It is an altermagnet, of g-wave type. No translation or inversion takes one spin's atoms to the other's, but a twofold screw rotation does. So the two spins' bands are split, with a sign that changes across four surfaces through Γ. Of the orders that were searched, the best that isn't an altermagnet lies within 0.5 meV per Co of it, which is too close to rank. That compares the best order of each sort on the structure and k-points of the search's rougher runs, and so leaves out what each gains by relaxing. Some planes of its magnetic atoms lie 5.8 Å apart, and with the spins reversed in every other period across those it would be no altermagnet. With no atom moved, that order lies 1.4 meV per Co higher. The energy that is given for the best other order counts that one too.", "The remaining notes are on the crystal's structure and ground state.", "One compound that might be among its lowest competing phases, Co₂₉Ge₁₃O₅₆ (from the Materials Project, space group R3, with 98 atoms in its primitive cell), went uncalculated, so the energy above the hull may be too low."]}, "run_times": {"this_property": ["r²SCAN+U single point (24 atoms, 24 k-points, spin-polarised): 60 s on 4 vCPUs (Intel Xeon).", "r²SCAN+U single point (48 atoms, 12 k-points, spin-polarised): 36 s on 16 vCPUs (AMD EPYC).", "Together these used 14 vCPU-minutes."]}}